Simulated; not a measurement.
{"formula": "MgScGaS4", "space_group": "Imma", "property": "refractive index and optical absorption", "method": {"name": "r²SCAN by independent particles, moved to HSE06's gap, without excitons, local fields, phonons or spin–orbit coupling", "program": "dft", "known_error": "In our tests on 54 crystals with direct gaps over 1.2 eV, it missed the refractive index measured below the gap by 3% on average, while Abbe numbers were about a quarter too high, and absorption near the edge was often only half the measured."}, "notes": ["The onsets share the error of HSE06's gap. In our tests on 150 semiconductors to which it gave 1 to 4 eV, HSE06 missed the measured gap by 0.3 eV on average, and was up to about 1 eV too narrow in ionic ones."], "caution": "Some of these results are doubtful; see the notes after them.", "values": {"refractive_index_at_long_wavelengths": 2.47, "electronic_permittivity": 6.09, "refractive_index_at_589_nm": 2.61, "refractive_index_at_589_nm_by_polarisation": {"along a": 2.57, "along b": 2.65, "along c": 2.6}, "birefringence_at_long_wavelengths": 0.018, "birefringence_at_589_nm": 0.082, "abbe_number": null, "onset_of_direct_absorption_at_1_per_μm_eV": 1.59, "onset_above_band_gap_eV": 0.2, "onset_of_direct_absorption_at_10_per_μm_eV": 3.44, "direct_absorption_at_589_nm_per_μm": 0.95, "efficiency_of_an_ideal_solar_cell_0.5_μm_thick_by_direct_absorption_percent": 21.0}, "structure": {"cell": {"a": 7.339, "b": 7.366, "c": 10.43}, "sites": [["Mg", "4c", 0.25, 0.25, 0.25], ["Sc", "4a", 0, 0, 0], ["Ga", "4e", 0, 0.25, 0.6327], ["S", "8h", 0, 0.008, 0.2456], ["S", "8i", 0.2459, 0.25, 0.0011]], "relaxed_in": "r²SCAN", "starting_structure": "a calculated one from the Alexandria database"}, "ground_state": {"method": "r²SCAN", "program": "dft", "energy_above_hull_meV_per_atom": 37, "magnetic_order": "none"}, "notes_on_the_results": {"notes": ["Every transition is moved up by 0.60 eV, which makes the least direct gap 1.40 eV, as in HSE06. That is also its band gap.", "The transition across r²SCAN's least direct gap, at Γ, is weak: its Kane energy 2|p|²/m is 0.72 eV, as a mean over polarisations (1.2 along a, 0.13 along b and 0.81 along c). That is summed over the 3 transitions within about 0.03 eV of the lowest. The first transition at that point whose mean Kane energy is 1 eV or more lies 2.36 eV higher.", "Some polarisation reaches 1 per μm at 1.45 eV, and at 2.83 eV all of them do, a spread of 1.37 eV. By axis, it is first reached at 1.45 eV along a, 2.72 eV along b and 1.54 eV along c.", "Up to 8 eV, the mean ε₂, smoothed by 0.1 eV, has peaks of 6.7 at 4.1 eV, 7.0 at 5.2 eV and 6.8 at 7.3 eV.", "Light of 589 nm lies above the direct gap, so the index there is the real part of a complex one, which we haven't tested and which can change fast with the wavelength. The mean index rises by 0.1329 from 656 to 486 nm, for an Abbe number of 12.1, which doesn't count, since the crystal absorbs at or near those wavelengths.", "Sunlight (AM1.5G) offers 33.0 mA/cm² above the band gap of 1.40 eV, of which a film 500 nm thick on a mirror, with no reflection at its front, absorbs 20.9. With only the radiative loss of a perfect absorber with that gap, a film's efficiency would be 21.0%.", "The remaining notes are on the crystal's structure and ground state.", "The crystal lies 37 meV per atom above another structure of this formula, one from OQMD in space group Pnma.", "At its size, the gap in r²SCAN is typically 20 to 40% too narrow, by our tests, and can be under half the real one."]}, "run_times": {"this_property": ["HSE06 single point (14 atoms, 4×4×4 k-mesh): 18 s on 16 vCPUs (AMD EPYC).", "r²SCAN single point with independent-particle optics (14 atoms, 5×5×5 k-mesh, 123 bands, k·p interpolation between the k-points): 52 s on 4 vCPUs (AMD EPYC).", "r²SCAN single point with independent-particle optics (14 atoms, 5×5×5 k-mesh, 1 k-point for the optics, 30 empty bands): 16 s on 4 vCPUs (AMD EPYC).", "Together these used 9.3 vCPU-minutes."]}}